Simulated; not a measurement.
{"formula": "Pb2CuNpS5", "space_group": "Cmc2_1", "property": "magnetic ordering temperature, exchange couplings and magnons", "method": {"name": "r²SCAN linear response, with a classical Monte Carlo", "program": "The DFT code and UppASD 6.0.2", "known_error": "Our tests had too few crystals with such spins to give its error."}, "notes": ["These values belong to the calculated collinear order, which may well not be the real one, and another order would have others.", "The spins are turned slightly, with all the electrons free to relax, and the energy is mapped on E = −Σ J e·e over pairs of unit vectors, so a positive J favours parallel spins.", "The response is on a k-mesh of 80 points, with 192 empty bands and a smearing of 0.05 eV.", "The Curie–Weiss temperature is much rougher than an ordering temperature, and can have the wrong sign where couplings compete.", "An element's sites are numbered as they come in the structure.", "The remaining notes are on the crystal's structure and ground state.", "A partly filled 5f shell has several states in r²SCAN, and a calculation can end in one that is up to 0.1 eV per atom above the lowest, with another gap and another ranking of the magnetic orders.", "The ground state's moments on neptunium are the spins alone, without the orbital moments that spin–orbit coupling brings. The real moments on neptunium, and their order, may be quite different, or they may vanish.", "r²SCAN puts the filled 5f levels of neptunium too high and the empty ones too low, so the real gap may be much wider than r²SCAN's.", "r²SCAN can choose the wrong magnetic order, or give one to a crystal that really has none."], "caution": "The crystal's structure or ground state is in some doubt; see the notes after the results.", "structure": {"cell": {"a": 3.959, "b": 16.921, "c": 12.682}, "sites": [["Pb", "4a", 0, 0.0857, 0], ["Pb", "4a", 0, 0.1251, 0.3397], ["Cu", "4a", 0, 0.4345, 0.2382], ["Np", "4a", 0, 0.2007, 0.6424], ["S", "4a", 0, 0.0477, 0.6443], ["S", "4a", 0, 0.2903, 1.0021], ["S", "4a", 0, 0.3037, 0.2833], ["S", "4a", 0, 0.3543, 0.6646], ["S", "4a", 0, 0.4963, 0.8913]], "relaxed_in": "r²SCAN", "starting_structure": "a calculated one from the Alexandria database"}, "values": {"curie_temperature_K": null}, "ground_state": {"method": "r²SCAN", "program": "dft", "energy_above_hull_meV_per_atom": 49, "magnetic_order": "ferromagnetic", "kind_of_order_is_decided_in_this_method": false}, "notes_on_the_results": {"notes": ["Because of the f moments of Np, none of the figures below is given as a value.", "In this calculation it is a metal, although the ground state has a gap, so what follows are a metal's couplings and may be far from the insulator's. Its spins are Np 2.00 μB, with what they induce around them. The moments on Cu (0.16 μB), S1 (0.13 μB), S2 (0.13 μB), S3 (0.13 μB) and S4 (0.11 μB) count as induced, and not as spins. Spin–orbit coupling is left out, and the functional describes the f moments of Np badly, so what follows may be far from the truth.", "The chief couplings in meV, each with the first atom's number of such neighbours: Np–Np +46.5 (2 at 3.96 Å), +0.42 (4 at 6.85 Å), +6.0 (2 at 7.92 Å), +0.7 (4 at 8.69 Å).", "All of one atom's couplings add up to: Np +109 meV. The model fades them out between 7 and 14 Å, and each sum is of the faded ones, though the chief couplings are given whole.", "In the model this order is stable against every small turn, so no spiral, canting or other order lies lower.", "In a classical Monte Carlo (UppASD) it orders at 121 K, against 422 K in mean field. Its couplings of over a twentieth of the strongest join the spins only into chains. The Monte Carlo's figure then rests on what little holds the order together, and on the shape of the sample that was simulated, so it isn't given as a value. Whether and where the real crystal orders would also depend on quantum fluctuations and on the anisotropy, which is left out. The Curie–Weiss temperature is +422 K.", "Magnons, by UppASD's linear spin-wave theory without anisotropy: their band is 191 meV wide, and the stiffness D of ħω = Dq² is 151 meV Å², the geometric mean of three principal values that run from 39 to 1100. That is an exchange stiffness A of 0.57 pJ/m. The higher magnons would be broadened by the electrons' spin flips.", "The remaining notes are on the crystal's structure and ground state.", "The magnetic order is undecided, since the lowest states are too close to rank with confidence.", "The magnetic order is in doubt, since the runs that ranked the orders may have filled the orbitals differently."]}, "run_times": {"this_property": ["r²SCAN single point (18 atoms, 40 k-points, spin-polarised, light settings): 5.8 min on 4 vCPUs (Intel Xeon).", "r²SCAN single point with exchange couplings (18 atoms, 80 k-points, spin-polarised): 7.7 min on 32 vCPUs (Intel Xeon).", "UppASD, classical Heisenberg Monte Carlo temperature scan with the model's ground state and spin waves (2 spins and 52 couplings per cell, supercells of some thousands of spins): 29 s on 16 vCPUs (Intel Xeon).", "Together these used 4.6 vCPU-hours."]}}